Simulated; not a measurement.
{"property": "migration barrier of a dopant or an impurity", "host": "ZnO", "host_structure": "wurtzite", "guest": "K", "defect": "interstitial K", "charge": 1, "unpaired_electrons": 0, "choice_of_charge": "Only this charge was tried. It needn't be the stable one at a given Fermi level.", "definition": "The highest point of the lowest path that was found on which the guest can travel without end in at least one direction, counted from the defect's lowest form (a form is a relaxed local minimum), at a fixed charge and spin. As for diffusion in equilibrium, the path needn't pass through that form, though a guest that starts there has to get out of it first. The guest may take a host atom's site while that atom stays beside it (within 3.3 Å for the lowest form, unless the path has a lower one, and about 4.7 Å on the way, or 0.3 Å more in the larger cell). It leaves out the energy to form the defect, and any trapping at others.", "method": "Plane-wave PAW DFT in our DFT code, on the host's r²SCAN lattice, with the supercell fixed and all atoms free. Forms were relaxed from many starts and joined by climbing-image elastic bands, in r²SCAN at 420 eV, in 96 sites with one mean-value k-point. The search then went on from its low forms and hops in 300 sites with one mean-value k-point. In all it took 87 relaxations and 60 bands in r²SCAN. r²SCAN's barrier is from single points on the deciding structures, at 520 eV with 2×2×2 k-points. HSE06's adds to each of those the change from r²SCAN to HSE06 in the 96-site cell, where both relaxed the forms and the bands. HSE06 had no search of its own. The barrier has no spin polarisation. Single points at 420 eV, with the searches' k-points, then tested the lowest form and the highest saddle against r²SCAN's triplet and, if that lay under 2.5 eV above, against a start with opposite spins. Warnings about magnetism can come from those. A charged cell has a uniform background, and no correction, which would nearly cancel in a barrier. There is no zero-point, thermal, spin–orbit or added dispersion term.", "known_errors": "Against measured barriers of interstitials, r²SCAN missed 13 in covalent semiconductors, mostly silicon, by 0.11 eV on average (at worst 0.75 too low); 5 of H, Li and He in TiO₂, SnO₂ and In₂O₃ by 0.42 eV on average (at worst 1.15 too low); and 10 loosely measured ones, most in nitrides, by 0.43 eV on average (at worst 1.15 too low). HSE06 did about as well. None was of a halogen or in HfO₂, ZrO₂ or Al₂O₃, and a measured barrier can include trapping or be along a harder direction. The search can miss a lower form or path. A second one, with other random starts and twice the effort, moved 3 of 97 barriers by over 0.1 eV. VASP, on the same structures, came within 0.02 eV of 18 r²SCAN barriers of closed-shell defects in hosts with a gap, on average, and 0.11 at worst.", "migration_barrier_eV": {"r2SCAN": 0.37, "HSE06": 0.35}, "r2SCAN_barrier_is_for_travel": "within the (0 0 1) plane", "directions": {"about": "These are r²SCAN's as relaxed, and those by extent count from form A. Directions and planes are in the conventional cell, and stand for their equivalents, which together may span more dimensions than one path does. All but the lowest had a lighter search, and so are upper bounds.", "r2SCAN_barriers_by_extent_of_travel_eV": {"within the (0 0 1) plane": 0.37, "in all three dimensions": 0.88}}, "path": {"about": "Structures and energies here are r²SCAN's as relaxed, before the final single points, and energies count from form A. A letter stands for all of a form's copies by symmetry, and a hop may be taken either way. Up to five of the lowest forms are listed, with those on the path. Other atoms than those named may lie well off their sites.", "forms": {"A": {"r2SCAN_energy_eV": 0.0, "is": "K between the sites. Nearest to the guest are 1 O at 2.27 Å, 1 Zn at 2.47 Å, 4 O at 2.48 to 2.61 Å and 4 Zn at 2.71 to 2.80 Å."}, "B": {"r2SCAN_energy_eV": 0.11, "is": "K 0.8 Å from a site of Zn, with a displaced Zn atom 2.5 Å from it. Nearest to the guest are 4 O at 2.29 to 2.56 Å and 1 Zn at 2.55 Å."}, "C": {"r2SCAN_energy_eV": 0.11, "is": "K 0.5 Å from a site of Zn, with a displaced Zn atom 2.7 Å from it. Nearest to the guest are 4 O at 2.37 to 2.58 Å and 2 Zn at 2.74 to 2.93 Å."}}, "hops": [{"hop": 1, "between": ["A", "A"], "largest_moves": "K by 1.7 Å, Zn by 1.2 Å, Zn by 1.2 Å, O by 1.1 Å and O by 1.1 Å", "r2SCAN_energies_along_it_eV": [0.0, 0.19, 0.35, 0.37, 0.34, 0.18, 0.0], "is_the_highest": true}, {"hop": 2, "between": ["A", "A"], "largest_moves": "K by 1.6 Å", "r2SCAN_energies_along_it_eV": [0.0, 0.03, 0.05, 0.05, 0.0]}], "a_sequence_of_hops_that_repeats": [1, 2], "at_the_highest_saddle": "Nearest to the guest are 6 O at 2.37 to 2.69 Å, 4 Zn at 2.65 to 2.67 Å and at least 2 Zn at 2.88 Å."}, "r2SCAN_as_relaxed_by_sites_in_the_supercell_eV": {"96": 0.24, "300": 0.37, "96, for the larger cell's form and saddle": 0.24}, "structures": {"about": "The cells are the host's r²SCAN ones. The atoms are those within 4.5 Å of the guest, in Å from it, as r²SCAN relaxed them. The saddle needn't lie beside the lowest form.", "space_group": "P6_3mc (186)", "conventional_cell_ang": [[3.235, 0.0, 0.0], [-1.618, 2.802, 0.0], [0.0, 0.0, 5.211]], "supercell_ang": [[0.0, 0.0, -15.634], [8.088, -14.008, 0.0], [-8.088, -14.008, 0.0]], "lowest_form": ["K 0.00 0.00 0.00", "O -0.77 -0.45 2.09", "Zn -0.83 -0.48 -2.27", "O 0.90 -1.41 -1.84", "O -0.77 1.48 -1.84", "O 0.75 2.30 0.98", "O 2.37 -0.50 0.98", "Zn -0.85 1.58 2.03", "Zn 0.95 -1.53 2.03", "Zn 0.83 2.46 -1.06", "Zn 2.55 -0.51 -1.06", "O 2.41 1.39 -1.60", "Zn 2.42 1.40 1.63", "O -2.42 -1.40 -1.75", "Zn -2.45 -1.41 1.85", "O -2.35 2.31 0.99", "O 0.82 -3.19 0.99", "Zn -2.36 2.34 -1.00", "Zn 0.84 -3.21 -1.00", "O -3.96 -0.47 1.00", "O -2.39 -3.20 1.01", "Zn -2.38 -3.22 -0.97", "Zn -3.98 -0.45 -0.97", "Zn 1.01 -1.49 -3.86", "Zn -0.78 1.61 -3.86", "Zn -0.81 -0.47 4.20", "O 0.95 -1.47 3.94", "O -0.80 1.56 3.94", "O -0.79 -0.46 -4.25"], "highest_saddle": ["K 0.00 0.00 0.00", "O -1.59 -0.50 1.68", "O 1.60 -0.50 1.67", "O 0.01 -1.51 -1.91", "O 0.01 2.31 1.03", "Zn 0.01 -1.59 2.13", "Zn -1.72 -0.53 -1.96", "Zn 1.73 -0.53 -1.95", "Zn 0.01 2.48 -0.99", "O -1.57 1.40 -1.67", "O 1.58 1.40 -1.66", "Zn -1.65 1.44 1.87", "Zn 1.66 1.43 1.87", "O 0.01 -3.23 1.04", "Zn 0.01 -3.27 -0.95", "Zn -3.25 -1.42 1.77", "Zn 3.26 -1.42 1.76", "O -3.33 -1.47 -1.69", "O 3.34 -1.47 -1.69", "Zn -3.19 2.29 -0.92", "Zn 3.21 2.29 -0.92", "O -3.20 2.31 1.05", "O 3.22 2.31 1.05", "Zn 0.01 -1.53 -3.94", "O 0.01 -1.47 4.05", "Zn -1.62 1.53 -3.69", "Zn 1.64 1.53 -3.69", "O -1.62 1.46 3.83", "O 1.63 1.46 3.83", "O -1.68 -0.47 -4.12", "O 1.69 -0.47 -4.12"]}, "warnings_in_any_run_including_those_set_aside": {"cutoff_below_recommended": "The cutoff of 420 eV is below the recommended 500 eV.", "neb_end_point": "The last end point is at least 0.094 eV higher than another geometry on the same side of the energy maximum, so the barrier from this end point is underestimated.", "lost_moment": "An atom or the cell lost its initial magnetic moment."}, "run_times": ["a first look at one charge, with several r²SCAN relaxations side by side, in our DFT code (97 atoms): 188 s on 16 vCPUs (AMD EPYC).", "a stretch of the search, which is many r²SCAN relaxations and elastic bands, in our DFT code, 3 runs (97 to 301 atoms): 3,207 to 6,933 s each on 16 vCPUs (AMD EPYC).", "r²SCAN single point, in our DFT code, 2 runs (97 atoms): 19 to 22 s each on 16 vCPUs (AMD EPYC).", "r²SCAN single point, at the higher cutoff and on the finer mesh, in our DFT code, 3 runs (301 atoms): 406 to 439 s each on 16 vCPUs (AMD EPYC).", "relaxations in r²SCAN and then in HSE06, in our DFT code, 2 runs (97 atoms): 83 to 106 s each on 16 vCPUs (AMD EPYC).", "elastic bands in r²SCAN and then in HSE06, with their ends' relaxations, in our DFT code (97 atoms): 421 s on 16 vCPUs (AMD EPYC).", "HSE06 single point, in our DFT code (97 atoms): 63 s on 16 vCPUs (AMD EPYC).", "r²SCAN single points that test a closed shell against spin-polarised states, in our DFT code (301 atoms): 851 s on 16 vCPUs (AMD EPYC).", "r²SCAN and HSE06 single points that test a closed shell against spin-polarised states, in our DFT code, 2 runs (97 atoms): 490 to 508 s each on 16 vCPUs (AMD EPYC)."]}